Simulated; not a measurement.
{"formula": "La3Rh2", "space_group": "R-3", "property": "phonon-limited electrical resistivity", "method": {"name": "An attempt at harmonic phonons and their coupling to each spin's electrons by linear response in PBEsol, without spin–orbit coupling", "program": "dft", "known_error": "It leaves out magnons and disorder of the spins, and in our tests it gave 0.24 to 0.79 times the measured resistivities of seven magnets that are ordered at 300 K, and Fe's current a polarisation of 21%, against 77% measured in a film (arXiv:2412.20531)."}, "notes": ["It's in PBEsol since we don't run r²SCAN's linear response on magnets."], "caution": "The crystal's structure or ground state is in some doubt; see the notes after the results.", "structure": {"cell": {"a": 8.961, "c": 17.165}, "sites": [["La", "3a", 0, 0, 0], ["La", "6c", 0, 0, 0.2023], ["La", "18f", 0.0186, 0.2647, 0.593], ["Rh", "18f", 0.0196, 0.6141, 0.5709]], "relaxed_in": "r²SCAN", "starting_structure": "a calculated one from the Materials Project"}, "values": {"resistivity_300K_microohm_cm": null}, "ground_state": {"method": "r²SCAN", "program": "dft", "energy_above_hull_meV_per_atom": 18, "magnetic_order": "ferromagnetic", "kind_of_order_is_decided_in_this_method": false}, "notes_on_the_results": {"notes": ["No value is given. PBEsol loses its moments, so the response would be of another state than the ground state's. Either state may be the real one.", "The remaining notes are on the crystal's structure and ground state.", "The magnetic order is undecided, since the lowest states are too close to rank with confidence. DFT often gives a metal weak moments that the real one lacks, so this one's may not be real."]}, "run_times": {"this_property": ["PBEsol single point (15 atoms, 3×3×3 k-mesh, spin-polarised): 21 s on 4 vCPUs (AMD EPYC).", "PBEsol single point, 2 runs (15 atoms, 324 k-points): 14 s and 25 s (spin-polarised) on 16 vCPUs (AMD EPYC).", "PBEsol relaxation (15 atoms, 5×5×5 k-mesh, 5 steps): 13 s on 16 vCPUs (AMD EPYC).", "Together these used 15 vCPU-minutes."]}}